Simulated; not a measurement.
{"formula": "MnAlSi", "space_group": "I4mm", "property": "surface energy and band edges", "of": {"face": "(1 0 1)", "terminations": ["half a plane of Si, with Mn at 1.00 Å beneath it as cut", "half a plane of Si, with Al at 0.88 Å beneath it as cut"]}, "method": {"name": "r²SCAN on a slab, with HSE06 for the band edges that are marked so", "program": "dft", "known_error": "In our tests on ten faces, ionisation energies were on average 0.4 eV off in HSE06 and 0.8 in r²SCAN, and up to 1.1 and 1.7 too low (MgO), and seven faces' affinities 0.3 and 0.4 eV off on average, and up to 0.9 and 1.2; the surface energy is untested."}, "notes": ["The slab has no spin, so any moment that Mn would take up at the face is left out.", "The band edges given are the crystal's own.", "The surface stress is rough: in our test on one face of a metal, it went from 0.8 to 1.9 N/m with the mesh and the thickness.", "The cut leaves half of one plane on each side, and a face that ends in a whole plane can have very different values.", "The cut breaks 19.7 Al–Si (2.49 to 2.58 Å), 19.7 Mn–Si (2.40 to 2.84 Å), 15.7 Mn–Al (2.52 Å) and 7.9 Mn–Mn (3.00 Å) bonds per nm², besides 7.9 Al–Al (3.00 Å) contacts, for the two new faces together.", "The slab's two sides differ, so its energy and stress are their means, and any pair of numbers is in the order of the terminations.", "The slab is bare and stoichiometric. A learned potential (PET-OMat) chose its cut and starting positions, from which r²SCAN relaxed it, with its middle held. A reconstruction may have been missed.", "The remaining notes are on the crystal's structure and ground state.", "In an intermetallic compound, boride, carbide or silicide of a transition metal, the gap in r²SCAN can be too wide as well as too narrow."], "caution": "Some of these results are doubtful; see the notes after them.", "structure": {"cell": {"a": 2.998, "c": 7.925}, "sites": [["Mn", "2a", 0, 0, 0], ["Al", "2a", 0, 0, 0.3272], ["Si", "2a", 0, 0, 0.6419]], "relaxed_in": "r²SCAN", "starting_structure": "a calculated one from the Alexandria database", "slab": {"atoms": 48, "thickness_A": 22.4, "surface_cell": {"a": 4.49, "b": 6.0, "gamma": 70.5}}}, "values": {"mean_surface_energy_J_per_m2": 2.75, "ionisation_energy_eV": [4.8, 4.21], "electron_affinity_eV": [3.93, 3.34], "ionisation_energy_hse06_eV": [5.04, 4.76], "electron_affinity_hse06_eV": [3.0, 2.72], "work_function_eV": [4.69, 4.11], "mean_tensile_surface_stress_averaged_over_directions_N_per_m": 1.4, "outer_atoms_move_out_from_slab_middle_A": [{"Si": -0.24}, {"Si": -0.23}]}, "ground_state": {"method": "r²SCAN", "program": "dft", "energy_above_hull_meV_per_atom": 30, "magnetic_order": "none"}, "notes_on_the_results": {"notes": ["The slab has no gap, because its faces have states of their own or charge passes between them. Moments or a larger reconstruction could open a gap and lower the energy.", "HSE06 was run on a mesh that is coarse for a slab with no gap, so its band edges are less sure.", "HSE06 changes the step in potential across the face by 0.5 eV, far more than usual, so its band edges are less sure.", "Another cut of this face gives 2.76 J/m², as the mean of its two sides.", "The remaining notes are on the crystal's structure and ground state.", "The crystal lies 30 meV per atom above another structure of this formula, one from our own calculations in space group P4/nmm."]}, "run_times": {"this_property": ["The learned potential PET-OMat, first guess at the structure, which DFT may not use (3 atoms): 9 s on 4 vCPUs (AMD EPYC).", "The learned potential PET-OMat, screening and relaxations of candidate slabs, 3 runs (at most 128 atoms): from 21 s (1 face) to 82 s (12 faces) on 16 vCPUs, summing to 2.2 min.", "r²SCAN relaxation in a fixed cell, 11 runs (cell with vacuum): from 7 s (12 atoms, 169 k-points, 3 steps) to 1.9 min (48 atoms, 63 k-points, 5 steps) on 16 vCPUs (AMD EPYC), summing to 7.3 min.", "r²SCAN relaxation in a fixed cell (12 atoms, 64 k-points, cell with vacuum, 5 steps): 13 s on 4 vCPUs (AMD EPYC).", "r²SCAN single point, 14 runs: from 13 s (18 atoms, 361 k-points, cell with vacuum) to 3.0 min (48 atoms, 130 k-points, cell with vacuum) on 16 vCPUs (AMD EPYC), summing to 14 min.", "r²SCAN single point, 11 runs: from 8 s (3 atoms, 900 k-points) to 37 s (3 atoms, 8,664 k-points) on 4 vCPUs (AMD EPYC), summing to 3.6 min.", "HSE06 single point with band energies (3 atoms, 512 k-points, bands at 5 k-points): 12 s on 16 vCPUs (AMD EPYC).", "r²SCAN single point with band energies (3 atoms, 512 k-points, bands at 1 k-point): 6 s on 4 vCPUs (AMD EPYC).", "HSE06 single point, 4 runs (cell with vacuum): from 47 s (12 atoms, 49 k-points) to 26 min (36 atoms, 20 k-points) on 16 vCPUs (AMD EPYC), summing to 38 min.", "Together these used 17 vCPU-hours.", "These runs were for 4 cuts of its faces together."]}}